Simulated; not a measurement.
{"formula": "LaZn3P3", "space_group": "P6_3/m", "property": "infrared spectrum", "method": {"name": "r²SCAN, from the harmonic vibrations at Γ and the Born charges", "program": "dft", "known_error": "In our tests of r²SCAN on 200 measured infrared and Raman lines of 41 crystals, half of the frequencies were within 1.6% and nine in ten within 7%, soft ones worst, but no intensity was compared with a measurement."}, "notes": ["By symmetry, the optical modes are 4Ag + 2E1g + 5E2g, seen in Raman spectra alone; 2Au + 4E1u, seen in infrared spectra alone; and 3Bg + 4Bu + 2E2u, seen in neither.", "Only a few kinds of bond are examined in naming a mode's motion, so it may also stretch others.", "The lines are at their harmonic, transverse frequencies, and a negative one is imaginary. Stability away from Γ wasn't calculated. Intensities are areas, averaged over directions and for a mole of the formula as it's written. A relative one has the largest as 100, and is null where symmetry forbids the line. Brackets give the direction of the field that is absorbed. Only the main shares of the kinetic energy are given."], "caution": "Some of these results are doubtful; see the notes after them.", "structure": {"cell": {"a": 9.569, "c": 3.969}, "sites": [["La", "2c", "1/3", "2/3", 0.25], ["Zn", "6h", 0.3543, 0.0368, 0.25], ["P", "6h", 0.4152, 0.305, 0.25]], "relaxed_in": "r²SCAN", "starting_structure": "a calculated one from the Alexandria database"}, "values": {"infrared_active_lines": 6, "strongest_line_cm-1": 321, "its_intensity_km_per_mol": 1384, "total_intensity_km_per_mol": 3788, "highest_polar_longitudinal_frequency_cm-1": 379, "lines": [{"frequency_cm-1": -6, "symmetry": "Bu", "relative_intensity": null, "raman_active": false, "kinetic_energy": "Zn 99%"}, {"frequency_cm-1": 31, "symmetry": "E2g", "relative_intensity": null, "raman_active": true, "kinetic_energy": "Zn 68%, La 24%"}, {"frequency_cm-1": 42, "symmetry": "Ag", "relative_intensity": null, "raman_active": true, "kinetic_energy": "Zn 96%"}, {"frequency_cm-1": 74, "symmetry": "E1u (⊥ c)", "relative_intensity": 7, "raman_active": false, "kinetic_energy": "Zn 69%, La 26%"}, {"frequency_cm-1": 80, "symmetry": "Bg", "relative_intensity": null, "raman_active": false, "kinetic_energy": "La 79%"}, {"frequency_cm-1": 92, "symmetry": "E1g", "relative_intensity": null, "raman_active": true, "kinetic_energy": "Zn 77%, P 23%"}, {"frequency_cm-1": 95, "symmetry": "E2u", "relative_intensity": null, "raman_active": false, "kinetic_energy": "Zn 80%, P 20%"}, {"frequency_cm-1": 95, "symmetry": "E2g", "relative_intensity": null, "raman_active": true, "kinetic_energy": "La 58%, Zn 37%"}, {"frequency_cm-1": 104, "symmetry": "Bg", "relative_intensity": null, "raman_active": false, "kinetic_energy": "Zn 66%, La 21%"}, {"frequency_cm-1": 105, "symmetry": "Au (∥ c)", "relative_intensity": 15, "raman_active": false, "kinetic_energy": "La 67%, Zn 27%"}, {"frequency_cm-1": 111, "symmetry": "Ag", "relative_intensity": null, "raman_active": true, "kinetic_energy": "Zn 75%, P 25%"}, {"frequency_cm-1": 125, "symmetry": "Bu", "relative_intensity": null, "raman_active": false, "kinetic_energy": "P 64%, Zn 36%"}, {"frequency_cm-1": 135, "symmetry": "E1u (⊥ c)", "relative_intensity": 20, "raman_active": false, "kinetic_energy": "Zn 41%, La 38%, P 21%"}, {"frequency_cm-1": 163, "symmetry": "E2g", "relative_intensity": null, "raman_active": true, "kinetic_energy": "Zn 48%, P 37%, La 15%"}, {"frequency_cm-1": 224, "symmetry": "E2g", "relative_intensity": null, "raman_active": true, "kinetic_energy": "P 68%, Zn 31%"}, {"frequency_cm-1": 231, "symmetry": "E1u (⊥ c)", "relative_intensity": 52, "raman_active": false, "kinetic_energy": "P 83%"}, {"frequency_cm-1": 250, "symmetry": "Bu", "relative_intensity": null, "raman_active": false, "kinetic_energy": "Zn 65%, P 35%", "motion": "stretches Zn–P"}, {"frequency_cm-1": 253, "symmetry": "Ag", "relative_intensity": null, "raman_active": true, "kinetic_energy": "P 98%"}, {"frequency_cm-1": 314, "symmetry": "E1u (⊥ c)", "relative_intensity": 79, "raman_active": false, "kinetic_energy": "P 70%, Zn 30%", "motion": "stretches Zn–P"}, {"frequency_cm-1": 319, "symmetry": "Bu", "relative_intensity": null, "raman_active": false, "kinetic_energy": "P 100%", "motion": "stretches Zn–P"}, {"frequency_cm-1": 321, "symmetry": "Au (∥ c)", "relative_intensity": 100, "raman_active": false, "kinetic_energy": "P 72%, Zn 27%", "motion": "stretches Zn–P"}, {"frequency_cm-1": 330, "symmetry": "E1g", "relative_intensity": null, "raman_active": true, "kinetic_energy": "P 77%, Zn 23%", "motion": "stretches Zn–P"}, {"frequency_cm-1": 335, "symmetry": "Ag", "relative_intensity": null, "raman_active": true, "kinetic_energy": "P 73%, Zn 27%", "motion": "stretches Zn–P"}, {"frequency_cm-1": 338, "symmetry": "E2u", "relative_intensity": null, "raman_active": false, "kinetic_energy": "P 80%, Zn 20%", "motion": "stretches Zn–P"}, {"frequency_cm-1": 339, "symmetry": "Bg", "relative_intensity": null, "raman_active": false, "kinetic_energy": "P 80%, Zn 20%", "motion": "stretches Zn–P"}, {"frequency_cm-1": 346, "symmetry": "E2g", "relative_intensity": null, "raman_active": true, "kinetic_energy": "P 84%", "motion": "stretches Zn–P"}]}, "ground_state": {"method": "r²SCAN", "program": "dft", "energy_above_hull_meV_per_atom": 33, "magnetic_order": "none"}, "notes_on_the_results": {"notes": ["The Born charges, as means over directions and each element's atoms, are 4.45 for La, 1.65 for Zn and −3.13 for P. A line's dipole needn't follow from the mean Born charges, since their principal values run from 0.81 to 2.31 for Zn and from −3.70 to −2.08 for P.", "The lowest vibration at Γ, at 6i cm⁻¹, is too near zero to tell whether the crystal would distort.", "The remaining notes are on the crystal's structure and ground state.", "The crystal lies 33 meV per atom above another structure of this formula, one built by analogy with a form of LaZn₃As₃, in space group Pnma.", "At its size, the gap in r²SCAN is typically 20 to 40% too narrow, by our tests, and can be under half the real one."]}, "run_times": {"this_property": ["r²SCAN DFPT Γ-point phonons, permittivity and Born charges with their ground state (14 atoms, 128 k-points, further k-points of its own for the field's response): 2.0 min on 16 vCPUs (Intel Xeon)."]}}